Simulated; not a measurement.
{"formula": "MnNi7Bi2As2", "space_group": "I4/mmm", "property": "Bader charges", "method": {"name": "r²SCAN, with Bader's analysis of the density", "program": "our DFT code", "known_error": "In our tests on over 100 crystals, our DFT code's and VASP's mean charges of an element differed by 0.01 e in the median, and by about 0.3 e at most, in perchlorates, where our DFT code's match a calculation with all the electrons."}, "notes": ["Sites are numbered by element in the order of the structure's list, and are given only where an element's atoms differ by 0.05 e or more.", "A Bader charge is not an oxidation state: in a salt it's usually smaller, and in an alloy it also counts how the atoms share the space.", "Our own script averages the atoms' charges, and gives any maximum of the density on a bond between two like atoms of a non-metal or metalloid to those atoms.", "Electrons between the atoms, as in an electride, count as an atom's unless the density has a maximum there.", "The values leave out spin–orbit coupling.", "The remaining notes are on the crystal's structure and ground state.", "r²SCAN can give a metal moments that are too large, or that the real one lacks, and can choose the wrong order."], "structure": {"cell": {"a": 3.664, "c": 28.193}, "sites": [["Mn", "2a", 0, 0, 0], ["Ni", "2b", 0, 0, 0.5], ["Ni", "4e", 0, 0, 0.3073], ["Ni", "8g", 0, 0.5, 0.0615], ["Bi", "4e", 0, 0, 0.2092], ["As", "4e", 0, 0, 0.3887]], "relaxed_in": "r²SCAN", "starting_structure": "a calculated one from the Alexandria database"}, "values": {"mean_charges_e": {"Mn": 0.7, "Ni": -0.13, "Bi": 0.26, "As": -0.16}, "charges_of_unlike_sites_e": {"Ni1": -0.22, "Ni2": -0.16, "Ni3": -0.09}, "mean_basin_volumes_Å3": {"Mn": 10.5, "Ni": 12.8, "Bi": 24.2, "As": 20.4}}, "ground_state": {"method": "r²SCAN", "program": "our DFT code", "energy_above_hull_meV_per_atom": 96, "magnetic_order": "ferromagnetic"}, "run_times": {"this_property": ["Our DFT code, r²SCAN single point with Bader charges (12 atoms, 484 k-points, spin-polarised): 40 s on 16 vCPUs (AMD EPYC)."]}}